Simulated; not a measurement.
{"series": "Permittivity and gap: a (110) superlattice of perovskite BaTiO₃ and BaZrO₃, stress-free", "what_changes": "the number of planes of each", "about": "These values are gathered from the members' own records, and the series may have further members that aren't given here. A pair of members is compared in the methods that have both. The methods disagree on it if two put it in opposite orders, each by more than any stated margin, and it's otherwise too close to tell if one is within that margin. Signs are counted likewise. A percentage is null where the mean size is within the margin. Agreement between methods doesn't show that they're right.", "quantities": [{"quantity": "1000 over the mean static permittivity", "methods_and_checks": [{"for": ["BaTiO₃ alone"], "about": "DFT in VASP at 0 K, in small ordered cells, from structures that the learned potential PET-MAD proposed. Each functional has its own relaxations. A ferroelectric cell's permittivity is that of one frozen domain. So a dopant or strain that makes it more polar can lower it here, and yet raise it at room temperature, by bringing the Curie point nearer. No such permittivity has a check against measurements. Of the checks against measurements that bear on such cells, r²SCAN+rVV10 passed 2 and missed 2, as the members' records say."}, {"for": ["3 and 1", "1 and 1", "2 and 2"], "about": "DFT in VASP at 0 K, in small ordered cells, from structures that the learned potential PET-MAD proposed. Each functional has its own relaxations. A ferroelectric cell's permittivity is that of one frozen domain. So a dopant or strain that makes it more polar can lower it here, and yet raise it at room temperature, by bringing the Curie point nearer. No such permittivity has a check against measurements. Of the checks against measurements that bear on such cells, r²SCAN+rVV10 passed 2 and missed 2, as the members' records say. None was of a superlattice."}], "members": [{"member": "BaTiO₃ alone", "note": "By formal charges, its ions' shifts give a polarisation in µC/cm² of 23.4 in r²SCAN+rVV10, 22.7 in PBEsol and 17.7 in the LDA. Its own record lists a doubt.", "r²SCAN+rVV10": 20.5, "PBEsol": 17.9, "LDA": 11.2}, {"member": "3 and 1", "note": "By formal charges, its ions' shifts give a polarisation in µC/cm² of 20.4 in r²SCAN+rVV10, 21 in PBEsol and 18.8 in the LDA. Its own record lists a doubt.", "r²SCAN+rVV10": 7.7, "PBEsol": 7.2, "LDA": 10.3}, {"member": "1 and 1", "note": "By formal charges, its ions' shifts give a polarisation in µC/cm² of 16.2 in r²SCAN+rVV10, 17.3 in PBEsol and 16.6 in the LDA. Its own record lists a doubt.", "r²SCAN+rVV10": 20.4, "PBEsol": 17.8, "LDA": 19.9}, {"member": "2 and 2", "note": "By formal charges, its ions' shifts give a polarisation in µC/cm² of 14.9 in r²SCAN+rVV10, 15.7 in PBEsol and 14.7 in the LDA. Its own record lists a doubt.", "r²SCAN+rVV10": 15.2, "PBEsol": 13.0, "LDA": 15.4}], "agreement": {"margin": 0.4, "all methods": {"on_each_member's_sign": {"agree": 4, "disagree": 0}, "on_each_pair's_order": {"agree": 4, "disagree": 1, "too_close_to_tell": 1}}, "PBEsol against r²SCAN+rVV10": {"on_each_member's_sign": {"agree": 4, "disagree": 0}, "on_each_pair's_order": {"agree": 5, "disagree": 0, "too_close_to_tell": 1}, "mean_difference": -1.97, "mean_absolute_difference_as_percent_of_the_mean_size": 12.4, "mean_absolute_difference_in_changes_between_members_as_percent_of_their_mean_size": 15.4}, "LDA against r²SCAN+rVV10": {"on_each_member's_sign": {"agree": 4, "disagree": 0}, "on_each_pair's_order": {"agree": 4, "disagree": 1, "too_close_to_tell": 1}, "mean_difference": -1.75, "mean_absolute_difference_as_percent_of_the_mean_size": 19.7, "mean_absolute_difference_in_changes_between_members_as_percent_of_their_mean_size": 83.5}}}, {"quantity": "the gap, in eV", "methods_and_checks": [{"for": ["BaTiO₃ alone"], "about": "DFT in VASP at 0 K, in small ordered cells, from structures that the learned potential PET-MAD proposed. Each functional has its own relaxations, but for the hybrids and any G₀W₀, which are on the r²SCAN+rVV10 structures. Of the checks against measurements that bear on such cells, HSE06 passed 1 and missed none, as the members' records say."}, {"for": ["3 and 1", "1 and 1", "2 and 2"], "about": "DFT in VASP at 0 K, in small ordered cells, from structures that the learned potential PET-MAD proposed. Each functional has its own relaxations, but for the hybrids and any G₀W₀, which are on the r²SCAN+rVV10 structures. Of the checks against measurements that bear on such cells, HSE06 passed 1 and missed none, as the members' records say. None was of a superlattice."}], "members": [{"member": "BaTiO₃ alone", "note": "Its own record lists a doubt.", "r²SCAN+rVV10": 2.75, "PBEsol": 2.32, "LDA": 2.13, "HSE06": 3.87, "dielectric-dependent hybrid": 3.88, "G₀W₀": 4.3}, {"member": "3 and 1", "note": "Its own record lists a doubt.", "r²SCAN+rVV10": 2.49, "PBEsol": 2.08, "LDA": 2.07, "HSE06": 3.61, "dielectric-dependent hybrid": 3.68}, {"member": "1 and 1", "note": "Its own record lists a doubt.", "r²SCAN+rVV10": 2.85, "PBEsol": 2.41, "LDA": 2.41, "HSE06": 3.97, "dielectric-dependent hybrid": 4.13}, {"member": "2 and 2", "note": "Its own record lists a doubt.", "r²SCAN+rVV10": 2.75, "PBEsol": 2.32, "LDA": 2.33, "HSE06": 3.87, "dielectric-dependent hybrid": 4.03}], "agreement": {"margin": 0.02, "all methods": {"on_each_member's_sign": {"agree": 4, "disagree": 0}, "on_each_pair's_order": {"agree": 5, "disagree": 0, "too_close_to_tell": 1}}, "PBEsol against r²SCAN+rVV10": {"on_each_member's_sign": {"agree": 4, "disagree": 0}, "on_each_pair's_order": {"agree": 5, "disagree": 0, "too_close_to_tell": 1}, "mean_difference": -0.428, "mean_absolute_difference_as_percent_of_the_mean_size": 15.8, "mean_absolute_difference_in_changes_between_members_as_percent_of_their_mean_size": 8.3}, "LDA against r²SCAN+rVV10": {"on_each_member's_sign": {"agree": 4, "disagree": 0}, "on_each_pair's_order": {"agree": 5, "disagree": 0, "too_close_to_tell": 1}, "mean_difference": -0.475, "mean_absolute_difference_as_percent_of_the_mean_size": 17.5, "mean_absolute_difference_in_changes_between_members_as_percent_of_their_mean_size": 57.4}, "HSE06 against r²SCAN+rVV10": {"on_each_member's_sign": {"agree": 4, "disagree": 0}, "on_each_pair's_order": {"agree": 5, "disagree": 0, "too_close_to_tell": 1}, "mean_difference": 1.12, "mean_absolute_difference_as_percent_of_the_mean_size": 41.3, "mean_absolute_difference_in_changes_between_members_as_percent_of_their_mean_size": 0.0}, "dielectric-dependent hybrid against r²SCAN+rVV10": {"on_each_member's_sign": {"agree": 4, "disagree": 0}, "on_each_pair's_order": {"agree": 5, "disagree": 0, "too_close_to_tell": 1}, "mean_difference": 1.22, "mean_absolute_difference_as_percent_of_the_mean_size": 45.0, "mean_absolute_difference_in_changes_between_members_as_percent_of_their_mean_size": 50.0}}}, {"quantity": "1000 over the static permittivity normal to the layers", "methods_and_checks": ["DFT in VASP at 0 K, in small ordered cells, from structures that the learned potential PET-MAD proposed. Each functional has its own relaxations. A ferroelectric cell's permittivity is that of one frozen domain. So a dopant or strain that makes it more polar can lower it here, and yet raise it at room temperature, by bringing the Curie point nearer. No such permittivity has a check against measurements. Of the checks against measurements that bear on such cells, r²SCAN+rVV10 passed 2 and missed 2, as the members' records say. None was of a superlattice."], "members": [{"member": "3 and 1", "note": "By formal charges, its ions' shifts give a polarisation in µC/cm² of 20.4 in r²SCAN+rVV10, 21 in PBEsol and 18.8 in the LDA. Its own record lists a doubt.", "r²SCAN+rVV10": 6.9, "PBEsol": 6.2, "LDA": 8.2}, {"member": "1 and 1", "note": "By formal charges, its ions' shifts give a polarisation in µC/cm² of 16.2 in r²SCAN+rVV10, 17.3 in PBEsol and 16.6 in the LDA. Its own record lists a doubt.", "r²SCAN+rVV10": 16.5, "PBEsol": 14.4, "LDA": 16.3}, {"member": "2 and 2", "note": "By formal charges, its ions' shifts give a polarisation in µC/cm² of 14.9 in r²SCAN+rVV10, 15.7 in PBEsol and 14.7 in the LDA. Its own record lists a doubt.", "r²SCAN+rVV10": 13.4, "PBEsol": 11.1, "LDA": 13.3}], "agreement": {"margin": 0.4, "all methods": {"on_each_member's_sign": {"agree": 3, "disagree": 0}, "on_each_pair's_order": {"agree": 3, "disagree": 0}}, "PBEsol against r²SCAN+rVV10": {"on_each_member's_sign": {"agree": 3, "disagree": 0}, "on_each_pair's_order": {"agree": 3, "disagree": 0}, "mean_difference": -1.7, "mean_absolute_difference_as_percent_of_the_mean_size": 13.9, "mean_absolute_difference_in_changes_between_members_as_percent_of_their_mean_size": 16.7}, "LDA against r²SCAN+rVV10": {"on_each_member's_sign": {"agree": 3, "disagree": 0}, "on_each_pair's_order": {"agree": 3, "disagree": 0}, "mean_difference": 0.333, "mean_absolute_difference_as_percent_of_the_mean_size": 4.3, "mean_absolute_difference_in_changes_between_members_as_percent_of_their_mean_size": 15.6}}}, {"quantity": "the permittivity between fields of ±1 MV/cm normal to the layers", "methods_and_checks": ["DFT in VASP at 0 K, in small ordered cells, from structures that the learned potential PET-MAD proposed. Each functional has its own relaxations. Of the checks against measurements that bear on such cells, r²SCAN+rVV10 passed none and missed 1, as the members' records say. None was of a superlattice."], "members": [{"member": "3 and 1", "note": "Its own record lists a doubt.", "r²SCAN+rVV10": 122.0, "PBEsol": 132.0, "LDA": 110.0}, {"member": "1 and 1", "note": "Its own record lists a doubt.", "r²SCAN+rVV10": 60.0, "PBEsol": 68.5, "LDA": 60.5}, {"member": "2 and 2", "note": "Its own record lists a doubt.", "r²SCAN+rVV10": 73.1, "PBEsol": 85.8, "LDA": 74.3}], "agreement": {"margin": 3.3, "all methods": {"on_each_member's_sign": {"agree": 3, "disagree": 0}, "on_each_pair's_order": {"agree": 3, "disagree": 0}}, "PBEsol against r²SCAN+rVV10": {"on_each_member's_sign": {"agree": 3, "disagree": 0}, "on_each_pair's_order": {"agree": 3, "disagree": 0}, "mean_difference": 10.4, "mean_absolute_difference_as_percent_of_the_mean_size": 12.2, "mean_absolute_difference_in_changes_between_members_as_percent_of_their_mean_size": 6.8}, "LDA against r²SCAN+rVV10": {"on_each_member's_sign": {"agree": 3, "disagree": 0}, "on_each_pair's_order": {"agree": 3, "disagree": 0}, "mean_difference": -3.43, "mean_absolute_difference_as_percent_of_the_mean_size": 5.4, "mean_absolute_difference_in_changes_between_members_as_percent_of_their_mean_size": 21.3}}}]}